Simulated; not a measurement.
{"formula": "Cd4Te2SeS", "space_group": "I-42m", "property": "infrared spectrum", "method": {"name": "r²SCAN+rVV10, from the harmonic vibrations at Γ and the Born charges, with the response to a field in r²SCAN", "program": "dft", "known_error": "In our tests of r²SCAN on 200 measured infrared and Raman lines of 41 crystals, half of the frequencies were within 1.6% and nine in ten within 7%, soft ones worst, but no intensity was compared with a measurement."}, "notes": ["By symmetry, the optical modes are 2A1 + 2B1, seen in Raman spectra alone; 4B2 + 6E, seen in both Raman and infrared spectra; and A2, seen in neither.", "Only a few kinds of bond are examined in naming a mode's motion, so it may also stretch others.", "The lines are at their harmonic, transverse frequencies. Stability away from Γ wasn't calculated. Intensities are areas, averaged over directions and for a mole of the formula as it's written. A relative one has the largest as 100, and is null where symmetry forbids the line. Brackets give the direction of the field that is absorbed. Only the main shares of the kinetic energy are given.", "The values leave out spin–orbit coupling.", "The remaining notes are on the crystal's structure and ground state.", "Without spin–orbit coupling, a narrow gap in r²SCAN+rVV10 of a compound of Sb, Te, Hg or Tl can be too wide as well as too narrow.", "With spin–orbit coupling a gap in r²SCAN+rVV10 is usually too narrow, so it needn't be nearer the real one than the gap without."], "caution": "Some of these results are doubtful; see the notes after them.", "structure": {"cell": {"a": 6.262, "c": 12.422}, "sites": [["Cd", "8i", 0.2426, 0.2426, 0.3871], ["Te", "4d", 0, 0.5, 0.25], ["Se", "2a", 0, 0, 0], ["S", "2b", 0, 0, 0.5]], "relaxed_in": "r²SCAN+rVV10", "starting_structure": "a calculated one from the Alexandria database"}, "values": {"infrared_active_lines": 10, "strongest_line_cm-1": 254, "its_intensity_km_per_mol": 442, "total_intensity_km_per_mol": 1541, "highest_polar_longitudinal_frequency_cm-1": 270, "lines": [{"frequency_cm-1": 37, "symmetry": "E (⊥ c)", "relative_intensity": 0, "raman_active": true, "kinetic_energy": "Cd 71%, Te 17%"}, {"frequency_cm-1": 48, "symmetry": "E (⊥ c)", "relative_intensity": 0, "raman_active": true, "kinetic_energy": "Cd 72%, Te 25%"}, {"frequency_cm-1": 55, "symmetry": "B1", "relative_intensity": null, "raman_active": true, "kinetic_energy": "Cd 60%, Te 40%"}, {"frequency_cm-1": 57, "symmetry": "B2 (∥ c)", "relative_intensity": 0, "raman_active": true, "kinetic_energy": "Cd 80%"}, {"frequency_cm-1": 124, "symmetry": "A2", "relative_intensity": null, "raman_active": false, "kinetic_energy": "Cd 100%"}, {"frequency_cm-1": 125, "symmetry": "A1", "relative_intensity": null, "raman_active": true, "kinetic_energy": "Cd 100%"}, {"frequency_cm-1": 136, "symmetry": "A1", "relative_intensity": null, "raman_active": true, "kinetic_energy": "Cd 100%"}, {"frequency_cm-1": 146, "symmetry": "E (⊥ c)", "relative_intensity": 22, "raman_active": true, "kinetic_energy": "Te 64%, Cd 22%"}, {"frequency_cm-1": 146, "symmetry": "B2 (∥ c)", "relative_intensity": 45, "raman_active": true, "kinetic_energy": "Te 65%, Cd 35%"}, {"frequency_cm-1": 149, "symmetry": "E (⊥ c)", "relative_intensity": 82, "raman_active": true, "kinetic_energy": "Te 53%, Cd 46%"}, {"frequency_cm-1": 157, "symmetry": "B1", "relative_intensity": null, "raman_active": true, "kinetic_energy": "Te 60%, Cd 40%"}, {"frequency_cm-1": 163, "symmetry": "B2 (∥ c)", "relative_intensity": 22, "raman_active": true, "kinetic_energy": "Se 75%, Cd 21%", "motion": "stretches Cd–Se"}, {"frequency_cm-1": 171, "symmetry": "E (⊥ c)", "relative_intensity": 35, "raman_active": true, "kinetic_energy": "Se 65%, Cd 25%", "motion": "stretches Cd–Se"}, {"frequency_cm-1": 251, "symmetry": "B2 (∥ c)", "relative_intensity": 43, "raman_active": true, "kinetic_energy": "S 89%", "motion": "stretches Cd–S"}, {"frequency_cm-1": 254, "symmetry": "E (⊥ c)", "relative_intensity": 100, "raman_active": true, "kinetic_energy": "S 89%", "motion": "stretches Cd–S"}]}, "ground_state": {"method": "r²SCAN+rVV10", "program": "dft", "energy_above_hull_meV_per_atom": 26, "magnetic_order": "none"}, "notes_on_the_results": {"notes": ["The second strongest line, at 149 cm⁻¹, is 82% as strong as the strongest, so a small error could make them change places.", "The Born charges, as means over directions and each element's atoms, are 2.24 for Cd, −1.99 for Te, −2.34 for Se and −2.63 for S."]}, "run_times": {"this_property": ["r²SCAN+rVV10 finite-difference Γ-point phonons with their ground state (8 atoms, 5×5×5 k-mesh): 50 s on 16 vCPUs (AMD EPYC).", "r²SCAN DFPT permittivity and Born charges with their ground state (8 atoms, 5×5×5 k-mesh, 9×9×9 k-mesh for the density and further k-points of its own for the field's response): 2.9 min on 4 vCPUs (Intel Xeon 6975P-C).", "Together these used 25 vCPU-minutes."]}}